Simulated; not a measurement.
{"formula": "CaSi6N8", "space_group": "Imm2", "property": "band gap under pressure", "method": {"name": "r²SCAN, from cells of slightly less and more volume with the shape and atoms relaxed, at 0 K", "program": "dft", "known_error": "In our tests of r²SCAN on nine mostly stiff crystals without moments, the gap's dE/d ln V was on average 1.0 eV from the measured one and its dE/dP 7 meV per GPa, though a soft crystal's error per GPa can be many times that."}, "notes": ["The remaining notes are on the crystal's structure and ground state.", "The gap in r²SCAN is typically 20 to 30% too narrow, by our tests."], "caution": "Some of these results are doubtful; see the notes after them.", "structure": {"cell": {"a": 7.905, "b": 9.228, "c": 4.811}, "sites": [["Ca", "2a", 0, 0, 0], ["Si", "4d", 0, 0.3723, 0.4397], ["Si", "8e", 0.2025, 0.3386, 0.9307], ["N", "4c", 0.2112, 0, 0.3553], ["N", "4d", 0, 0.3154, 0.7854], ["N", "8e", 0.1803, 0.3016, 0.2839]], "relaxed_in": "r²SCAN", "starting_structure": "a guess, made by putting other elements into another crystal's structure, and relaxing or resizing it with learned potentials"}, "values": {"gap_slope_with_pressure_meV_per_GPa": -14.6, "gap_slope_with_log_volume_eV": 1.87, "least_direct_gap_slope_with_log_volume_eV": 1.65, "hydrostatic_bulk_modulus_GPa": 128}, "ground_state": {"method": "r²SCAN", "program": "dft", "energy_above_hull_meV_per_atom": 43, "band_gap_eV": 3.7, "magnetic_order": "none"}, "notes_on_the_results": {"notes": ["With 2% less and more volume (steps of 0.02 in ln V), and the shape and atoms relaxed, the pressure changes by +2.69 and −2.43 GPa, which is a bulk modulus of 128 GPa. Each 1% of volume changes a by 0.46%, b by 0.24% and c by 0.30%.", "The r²SCAN gap changes by −35 meV when squeezed and by +39 meV when stretched, so dE/d ln V is 1.87 eV and dE/dP is −14.6 meV per GPa.", "The least direct gap changes by −31 meV when squeezed and by +35 meV when stretched, so its dE/d ln V is 1.65 eV and its dE/dP is −12.9 meV per GPa.", "Its elastic constants didn't settle whether the structure is mechanically stable, and these results are for it with its symmetry kept."]}, "run_times": {"this_property": ["r²SCAN relaxation in a fixed cell, 6 runs (15 atoms, 256 k-points): from 8 s (1 step) to 18 s (6 steps) on 16 vCPUs (AMD EPYC), summing to 82 s.", "r²SCAN single point with band energies, 3 runs (15 atoms, 72 k-points, bands at 36 k-points): 13 to 14 s each on 4 vCPUs (AMD EPYC), summing to 41 s.", "Together these used 25 vCPU-minutes."]}}